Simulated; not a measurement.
{"formula": "Mn3AlC", "space_group": "Pm-3m", "property": "phonon-limited electrical resistivity", "method": {"name": "An attempt at harmonic phonons and their coupling to each spin's electrons by linear response in PBEsol, without spin–orbit coupling", "program": "dft", "known_error": "It leaves out magnons and disorder of the spins, and in our tests it gave 0.24 to 0.79 times the measured resistivities of seven magnets that are ordered at 300 K, and Fe's current a polarisation of 21%, against 77% measured in a film (arXiv:2412.20531)."}, "notes": ["It's in PBEsol since the DFT code's linear response in r²SCAN doesn't take magnets.", "The remaining notes are on the crystal's structure and ground state.", "A non-collinear magnetic order, of which none was calculated, may be lower.", "r²SCAN can give a metal moments that are too large, or that the real one lacks, and can choose the wrong order."], "caution": "Some of these results are doubtful; see the notes after them.", "structure": {"cell": {"a": 3.958}, "sites": [["Mn", "3c", 0, 0.5, 0.5], ["Al", "1a", 0, 0, 0], ["C", "1b", 0.5, 0.5, 0.5]], "relaxed_in": "r²SCAN", "starting_structure": "a calculated one from the Materials Project"}, "values": {"resistivity_300K_microohm_cm": null}, "measured": ["The measured Curie temperature is 288.1 K, on an induction-melted alloy (Butters and Myers, 1955)."], "ground_state": {"method": "r²SCAN", "program": "dft", "energy_above_hull_meV_per_atom": 0, "magnetic_order": "antiferromagnetic"}, "notes_on_the_results": {"notes": ["No value is given. PBEsol loses or turns 72% of its moments, so the response would be of another state than the ground state's. Either state may be the real one.", "In PBEsol it has an imaginary harmonic phonon, of 21.8i meV at q = (0, 0, 0.25) in the reciprocal axes of the cell that is given, as folded into the magnetic cell's zone. In this magnetic order the crystal may distort, or be held by its atoms' own motion, or the functional may be wrong. Over the two modes of that frequency, Mn has 56% of the atoms' mean square displacement, Al 31% and C 12%. Of the mean square motion between Mn and its nearest neighbours (C), 82% is along the bonds and the rest across them. The run stops at the first phonon past about 2.5i meV, so any that it hadn't reached may be more strongly imaginary.", "The run wasn't on the structure given, but on the one to which it relaxes again in PBEsol.", "The remaining notes are on the crystal's structure and ground state.", "In its magnetic order, a distortion strains the crystal by up to 1.8% and shifts atoms by up to 0.03 Å, which is averaged out in the structure that is given."]}, "run_times": {"this_property": ["PBEsol single point, 2 runs (10 atoms, spin-polarised): 10 s (64 k-points) and 20 s (800 k-points) on 4 vCPUs (AMD EPYC).", "PBEsol relaxation, 3 runs (10 atoms, spin-polarised): from 10 s (384 k-points, 5 steps) to 13 s (294 k-points, 7 steps) on 16 vCPUs (AMD EPYC), summing to 33 s.", "PBEsol DFPT electron–phonon coupling with its ground state and Boltzmann resistivity, stopped early after an imaginary phonon (10 atoms, 486 k-points, 18-point q-mesh, spin-polarised): 6.0 min on 60 vCPUs (Intel Xeon).", "Together these used 6.2 vCPU-hours."]}}